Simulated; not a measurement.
{"formula": "Ra2SrSe3", "space_group": "P-3m1", "property": "point defect", "of": {"defect": "Sr vacancy"}, "method": {"name": "HSE06 supercell at one k-point, with the atoms held where r²SCAN+rVV10 left them after a search in PBEsol, and corrected for its size", "program": "VASP 6.6.1, with our DFT code for the band gap and the permittivities, and pydefect 0.10.1 for the correction", "known_error": "This sort of defect wasn't checked systematically, but donors' levels deeper than 0.1 eV were 0.3 eV from measured ones on average, and anion vacancies' 0.5 eV; it binds localised holes less deeply than our study in r²SCAN, by up to 2 eV in the widest gaps."}, "notes": ["Charges from +4 to −2 were calculated, in a supercell of 54 atoms whose images lie 14.0 Å apart. There, at one mean-value k-point, away from Γ, VASP relaxed 45 defect structures with PBEsol, and then, with r²SCAN+rVV10, the best at each charge that the defect held. A relaxation stops, often at its first step in the second functional, once it is predicted to gain under 4 meV more in the first or 8 meV in the second, and that gain is counted. One that runs out of steps may have up to 50 meV left. The size correction (after Kumagai and Oba) uses a static permittivity of 11.4 to 11.6 by axis.", "The remaining notes are on the crystal's structure and ground state.", "Nearly all the compounds of Ra from which the hull is built are copies of like elements' compounds, so a missing competing phase is likelier than usual.", "The gap in r²SCAN+rVV10 is typically 20 to 30% too narrow, by our tests.", "With spin–orbit coupling a gap in r²SCAN+rVV10 is usually too narrow, so it needn't be nearer the real one than the gap without."], "caution": "Some of these results are doubtful; see the notes after them.", "values": {"stable_charges": null, "transition_levels": null}, "structure": {"cell": {"a": 4.67, "c": 11.512}, "sites": [["Ra", "2d", "1/3", "2/3", 0.3243], ["Sr", "1a", 0, 0, 0], ["Se", "1b", 0, 0, 0.5], ["Se", "2d", "1/3", "2/3", 0.8514]], "relaxed_in": "r²SCAN+rVV10", "starting_structure": "a guess, made by putting other elements into another crystal's structure, with its cell estimated from like compounds, by learned potentials and a fit to DFT's volumes"}, "ground_state": {"method": "r²SCAN+rVV10", "program": "our DFT code", "energy_above_hull_meV_per_atom": 22, "magnetic_order": "none"}, "notes_on_the_results": {"notes": ["VASP then ran HSE06 on seven of the defect's structures and on the perfect cell, with the atoms held. Those are the states that were stable in r²SCAN or might become so, and the hybrid hasn't tested any other charge. The valence-band top is the perfect cell's highest level, moved by r²SCAN's step from its k-point to the true top, and the gap of 3.0 eV is HSE06's by our DFT code. These values leave out spin–orbit coupling, which narrows the ground state's gap by 0.14 eV.", "Its levels in HSE06 aren't settled, since not every run finished soundly.", "Counting from the valence-band top, the study from r²SCAN+rVV10's energies, in the same gap, has (+2/−1) unsettled at 0.55 eV; (−1/−2) at 1.10 eV. That study's energy at a charge of −1 isn't plain r²SCAN's, whose self-interaction tends to spread a carrier. The trapped hole's energy is taken from its orbital, as calculated in the same structure without that carrier. Not all of that study's levels are settled.", "These further numbers aren't settled. By HSE06's own states, at +4, +3, +2, +1, −1 and −2, the metastable (−1/−2) lies 0.63 eV above the valence-band top, and (+2/−2) lies 0.76 eV above the valence-band top."]}, "run_times": {"this_property": ["Our DFT code, r²SCAN single point, 2 runs (6 atoms): 9 s (50 k-points) and 15 s (243 k-points) on 4 vCPUs (Intel Xeon).", "Our DFT code, r²SCAN single point with band energies, 3 runs (6 atoms): from 8 s (72 k-points, bands at 4 k-points) to 17 s (50 k-points, bands at 52 k-points) on 4 vCPUs (Intel Xeon), summing to 38 s.", "Our DFT code, HSE06 single point with band energies (6 atoms, 50 k-points, bands at 1 k-point): 1.7 min on 16 vCPUs (Intel Xeon).", "Our DFT code, r²SCAN DFPT Γ-point phonons, permittivity and Born charges with their ground state (6 atoms, 72 k-points, 72-point k-mesh for the field's response in a reduced basis, 400-point k-mesh for the sum of the electric susceptibility): 3.1 min on 16 vCPUs (Intel Xeon).", "pydefect, finite-size charge corrections, 60 runs: 2 to 3 s each on 4 vCPUs, summing to 2.3 min.", "Its runs, timed or not, include those on the perfect crystal, and the semilocal search for the defect's structures."]}}